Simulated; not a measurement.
{"formula": "C20H11Br2NO2", "space_group": "P-1", "property": "Bader charges", "method": {"name": "r²SCAN+rVV10, with Bader's analysis of the density", "program": "our DFT code", "known_error": "In our tests on over 100 crystals, our DFT code's and VASP's mean charges of an element differed by 0.01 e in the median, and by about 0.3 e at most, in perchlorates, where our DFT code's match a calculation with all the electrons."}, "notes": ["Sites are numbered by element in the order of the structure's list, and are given only where an element's atoms differ by 0.05 e or more.", "A Bader charge is not an oxidation state: in a salt it's usually smaller, and in an alloy it also counts how the atoms share the space.", "Our own script averages the atoms' charges, and gives any maximum of the density on a bond between two like atoms of a non-metal or metalloid to those atoms."], "caution": "The crystal's structure or ground state is in some doubt; see the notes after the results.", "values": {"mean_charges_e": {"C": 0.15, "H": 0.07, "O": -1.19, "N": -1.27, "Br": -0.06}, "charges_of_unlike_sites_e": {"C1": -0.02, "C2": -0.01, "C3": -0.03, "C4": -0.03, "C5": 0.57, "C6": -0.01, "C7": 1.6, "C8": -0.02, "C9": -0.02, "C10": -0.03, "C11": 0.57, "C12": 0.57, "C13": -0.08, "C14": -0.08, "C15": -0.03, "C16": 0.03, "C17": 0.03, "C18": -0.02, "C19": -0.04, "C20": -0.01, "H1": 0.06, "H2": 0.08, "H3": 0.05, "H4": 0.08, "H5": 0.05, "H6": 0.05, "H7": 0.09, "H8": 0.09, "H9": 0.05, "H10": 0.11, "H11": 0.08}, "mean_basin_volumes_Å3": {"C": 10.0, "H": 6.6, "O": 15.0, "N": 17.0, "Br": 35.8}}, "structure": {"cell": {"a": 9.077, "b": 9.661, "c": 11.008, "alpha": 67.58, "beta": 80.09, "gamma": 63.1}, "sites": [["C", "2i", 0.0235, 0.4214, 0.3573], ["C", "2i", 0.0505, 0.2679, 0.4571], ["C", "2i", 0.078, 0.9666, 0.6551], ["C", "2i", 0.0664, 0.895, 0.3572], ["C", "2i", 0.0856, 0.7412, 0.4557], ["C", "2i", 0.1281, 0.4405, 0.65], ["C", "2i", 0.1573, 0.4295, 0.2598], ["C", "2i", 0.163, 0.2776, 0.7397], ["C", "2i", 0.1997, 0.1216, 0.4752], ["C", "2i", 0.2123, 0.9759, 0.5709], ["C", "2i", 0.2147, 0.4959, 0.0352], ["C", "2i", 0.2542, 0.466, 0.5568], ["C", "2i", 0.2587, 0.6258, 0.9664], ["C", "2i", 0.2888, 0.3547, 0.0003], ["C", "2i", 0.314, 0.1503, 0.7399], ["C", "2i", 0.3718, 0.617, 0.8641], ["C", "2i", 0.4025, 0.3434, 0.8989], ["C", "2i", 0.4111, 0.331, 0.5632], ["C", "2i", 0.4403, 0.1775, 0.6526], ["C", "2i", 0.4427, 0.4757, 0.8301], ["H", "2i", 0.0901, 0.849, 0.7287], ["H", "2i", 0.0689, 0.2541, 0.8076], ["H", "2i", 0.1726, 0.8965, 0.2949], ["H", "2i", 0.3045, 0.1276, 0.4136], ["H", "2i", 0.3275, 0.8658, 0.5826], ["H", "2i", 0.338, 0.0269, 0.8089], ["H", "2i", 0.4077, 0.7175, 0.8137], ["H", "2i", 0.4593, 0.2321, 0.8743], ["H", "2i", 0.4395, 0.9246, 0.3424], ["H", "2i", 0.4669, 0.5333, 0.2483], ["H", "2i", 0.5052, 0.3558, 0.4956], ["O", "2i", 0.0971, 0.5069, 0.1333], ["O", "2i", 0.302, 0.3705, 0.2833], ["N", "2i", 0.2321, 0.612, 0.4641], ["Br", "2i", 0.1658, 0.8163, 0.0152], ["Br", "2i", 0.2331, 0.175, 0.0945]], "relaxed_in": "r²SCAN+rVV10", "starting_structure": "a measured one from the Crystallography Open Database"}, "ground_state": {"method": "r²SCAN+rVV10", "program": "our DFT code", "energy_above_hull_meV_per_atom": 290, "magnetic_order": "none"}, "notes_on_the_results": {"notes": ["The remaining notes are on the crystal's structure and ground state.", "In our tests on crystals of molecules, so narrow a gap in r²SCAN+rVV10 was typically 25 to 40% narrower than HSE06's, which may itself be too narrow."]}, "run_times": {"this_property": ["Our DFT code, r²SCAN+rVV10 single point with Bader charges (72 atoms, 48 k-points): 88 s on 16 vCPUs (Intel Xeon)."]}}